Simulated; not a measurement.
{"formula": "Y3Zn4Sn2", "space_group": "C2/m", "property": "plasma frequency and Fermi velocity", "method": {"name": "r²SCAN", "program": "The DFT code and BoltzTraP2 26.3.1", "known_error": "In our tests on 28 metals, its plasma frequencies missed the measured ones by 13% in the median and were mostly too high, most of all in the magnets Fe and FeSn, at 1.7 and 2.6 times the measured."}, "notes": ["BoltzTraP2 interpolated the bands from 314 irreducible k-points. The sums over the Fermi surface are at 300 K, without spin–orbit coupling. The plasma frequency is Drude's, unscreened. All electrons are taken to have one mean free path λ, which isn't calculated. Correlations that make electrons heavier are left out."], "structure": {"cell": {"a": 11.042, "b": 4.448, "c": 8.557, "beta": 109.63}, "sites": [["Y", "2a", 0, 0, 0], ["Y", "4i", 0.3304, 0, 0.3337], ["Zn", "4i", 0.0156, 0, 0.3628], ["Zn", "4i", 0.2476, 0, 0.9309], ["Sn", "4i", 0.3857, 0, 0.7226]], "relaxed_in": "r²SCAN", "starting_structure": "a calculated one from the Alexandria database"}, "values": {"plasma_frequency_eV": 2.77, "rms_fermi_velocity_1e5_m_per_s": 4.33, "resistivity_times_mean_free_path_1e-16_ohm_m2": 29.3, "lowest_plasma_frequency_eV": 2.03, "highest_plasma_frequency_eV": 3.33, "resistivity_times_mean_free_path_along_best_axis_1e-16_ohm_m2": 20.6, "resistivity_times_mean_free_path_along_worst_axis_1e-16_ohm_m2": 54.1}, "ground_state": {"method": "r²SCAN", "program": "dft", "energy_above_hull_meV_per_atom": 19, "magnetic_order": "none"}, "notes_on_the_results": {"notes": ["The plasma frequency is 3.33 eV at 4° from a, 2.79 along b and 2.03 at 4° from the normal to the ab plane, with a root mean square of 2.77. On their own k-mesh, these sums have 0.35 states per eV and atom at the Fermi level.", "The resistivity times λ is 20.6 × 10⁻¹⁶ Ω m² at 3° from a, 28.1 along b and 54.1 at 3° from the normal to the ab plane, with a harmonic mean of 29.3."]}, "run_times": {"this_property": ["r²SCAN single point with band energies, 3 runs (9 atoms, 240 k-points): from 10 s (bands at 128 k-points) to 19 s (bands at 320 k-points) on 16 vCPUs (AMD EPYC), summing to 46 s.", "BoltzTraP2, band interpolation and Boltzmann transport, 2 runs (9 atoms, 5 bands): 2 s (128 irreducible k-points) and 2 s (314 irreducible k-points) on 4 vCPUs (AMD EPYC).", "Together these used 13 vCPU-minutes."]}}